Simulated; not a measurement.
{"formula": "LiGaBr3", "space_group": "P2_1/m", "property": "spin–orbit splittings at the band edges", "method": {"name": "r²SCAN with spin–orbit coupling", "program": "dft", "known_error": "In our tests on 11 semiconductors with no atom heavier than tellurium, r²SCAN's split-off energies were typically 5% under the measured ones (in Carrier and Wei, arXiv:cond-mat/0403409), while its gaps are usually too narrow, and its spin splittings have had only one test against measurement (Sakano et al., arXiv:1205.3005)."}, "notes": ["The bands, and so the gap, were made self-consistent with spin–orbit coupling, with no atom moved.", "The crystal has an inversion, which with time reversal keeps every level twofold, so no band's spins are split.", "Coordinates of k are in the reciprocal axes of the conventional cell.", "The remaining notes are on the crystal's structure and ground state.", "The gap of a halide in r²SCAN+rVV10 is typically 25 to 35% too narrow, by our tests."], "structure": {"cell": {"a": 6.504, "b": 10.339, "c": 7.876, "beta": 92.88}, "sites": [["Li", "2a", 0, 0, 0], ["Li", "2d", 0.5, 0, 0.5], ["Ga", "2e", 0.0242, 0.25, 0.539], ["Ga", "2e", 0.1361, 0.25, 0.254], ["Br", "2e", 0.6597, 0.25, 0.5697], ["Br", "2e", 0.8625, 0.25, 0.0388], ["Br", "4f", 0.1695, 0.0669, 0.6917], ["Br", "4f", 0.3425, 0.069, 0.1802]], "relaxed_in": "r²SCAN+rVV10", "starting_structure": "a calculated one from the Materials Project"}, "values": {"r²SCAN_gap_without_the_coupling_eV": 3.61, "r²SCAN_gap_with_the_coupling_eV": 3.58, "valence_top_at": "near k = (0.18, 0, −0.35)", "conduction_bottom_at": "zone-boundary point k = (0, 0, 0.5)", "valence_spin_splitting_meV": 0, "valence_spin_splitting_coefficient_α_eV_Å": 0, "conduction_spin_splitting_meV": 0, "conduction_spin_splitting_coefficient_α_eV_Å": 0}, "ground_state": {"method": "r²SCAN+rVV10", "program": "dft", "energy_above_hull_meV_per_atom": 0, "magnetic_order": "none"}, "notes_on_the_results": {"notes": ["Without the coupling, neither edge is a threefold level that lies clear of the other bands, so no split-off energy is given."]}, "run_times": {"this_property": ["r²SCAN single point (20 atoms, 24 k-points): 15 s on 4 vCPUs (AMD EPYC).", "r²SCAN single point (20 atoms, 72 k-points): 10 s on 16 vCPUs (AMD EPYC).", "r²SCAN single point with band energies, 2 runs (20 atoms, 24 k-points): 10 s (bands at 38 k-points) and 12 s (bands at 58 k-points) on 16 vCPUs (AMD EPYC).", "r²SCAN single point with band energies (20 atoms, 24 k-points, bands at 11 k-points): 10 s on 4 vCPUs (AMD EPYC).", "r²SCAN+SOC single point with band energies (20 atoms, 24 k-points, with a search for the band edges over many further k-points): 22 s on 16 vCPUs (AMD EPYC).", "Together these used 16 vCPU-minutes."]}}